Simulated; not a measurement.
{"material": "amorphous Al₆₉La₃₁ oxide", "nominal_atomic_percent": {"Al": 27.6, "La": 12.4, "O": 60.0}, "how_its_cells_were_made": "The learned potential PET-MAD-S 1.6 cooled 6 melts of about 100 atoms (starting temperature 3400 to 3900 K) at 74 to 85 K/ps, with its pressure corrected to DFT's, to 45% of their starting temperature, and then to 300 K in a few ps. VASP, in r²SCAN+rVV10 without spin, then relaxed each glass's atoms and volume at 0 K. Springs kept the hot anions from pairing. So fast a quench leaves more disorder than a real glass has, and the composition may really crystallise or unmix.", "cell": "Number 2 of 6. One cell's values scatter about the glass's.", "atoms_in_the_cell": {"Al": 27, "La": 13, "O": 60}, "structure": {"method": "A learned potential's quench, last relaxed in r²SCAN+rVV10 by our DFT code.", "cubic_cell_side_angstrom": 10.892, "positions_angstrom": {"Al": [[1.17, 1.23, 3.92], [9.12, 1.69, 3.35], [5.85, 0.95, 4.21], [0.39, 9.64, 3.0], [3.63, 3.23, 3.97], [9.34, 8.95, 9.69], [9.78, 0.51, 0.73], [2.88, 5.44, 6.05], [7.55, 7.51, 8.13], [2.99, 9.96, 8.73], [4.56, 4.44, 8.17], [9.47, 5.49, 9.61], [9.08, 3.38, 0.79], [10.01, 10.24, 5.57], [8.27, 8.54, 3.86], [7.48, 4.57, 8.1], [0.26, 6.48, 0.53], [5.92, 9.91, 10.1], [6.96, 3.89, 2.7], [7.04, 1.47, 0.98], [0.99, 0.94, 7.14], [6.94, 9.87, 6.46], [8.74, 5.8, 5.43], [7.39, 3.24, 5.37], [5.48, 9.26, 2.4], [10.89, 7.08, 3.74], [0.99, 9.4, 10.88]], "La": [[3.41, 7.39, 10.2], [0.3, 3.66, 5.91], [3.56, 0.75, 1.21], [0.52, 7.56, 7.52], [8.82, 1.6, 8.53], [4.98, 1.31, 7.37], [7.27, 7.15, 0.75], [5.69, 6.66, 5.2], [3.0, 6.59, 2.62], [2.86, 9.3, 5.15], [4.88, 4.21, 0.42], [1.15, 3.67, 1.87], [1.69, 3.94, 9.33]], "O": [[7.64, 5.92, 6.85], [2.43, 4.25, 4.84], [8.34, 9.6, 5.31], [9.57, 7.65, 0.12], [7.18, 0.2, 7.68], [10.78, 2.47, 3.62], [1.57, 5.26, 7.18], [0.15, 10.28, 1.29], [0.21, 6.15, 9.47], [2.53, 2.14, 3.07], [7.15, 8.8, 2.59], [5.16, 9.09, 0.65], [6.56, 4.4, 4.33], [3.64, 5.34, 9.33], [10.46, 2.18, 0.62], [0.21, 9.23, 9.37], [4.71, 6.46, 0.89], [0.55, 9.27, 5.81], [2.68, 8.35, 8.1], [3.97, 4.44, 2.73], [7.05, 3.04, 7.06], [2.51, 10.18, 10.44], [0.28, 5.98, 2.42], [1.48, 7.88, 0.68], [6.02, 2.51, 2.02], [1.4, 8.16, 3.54], [6.03, 4.29, 9.05], [8.62, 3.26, 2.5], [6.44, 8.24, 6.92], [4.79, 2.21, 4.86], [7.18, 8.69, 9.66], [3.14, 6.96, 5.26], [8.46, 0.74, 1.91], [9.89, 8.47, 3.25], [10.43, 6.34, 5.29], [3.65, 2.96, 8.12], [1.85, 5.38, 0.5], [9.84, 4.88, 0.35], [9.16, 4.12, 8.52], [4.54, 5.18, 6.61], [10.15, 0.46, 6.89], [10.3, 0.11, 3.95], [2.51, 0.17, 7.5], [0.5, 2.38, 8.03], [5.62, 10.61, 5.5], [2.87, 2.7, 0.31], [7.57, 1.68, 4.44], [7.9, 2.53, 10.73], [7.92, 6.89, 4.34], [1.89, 10.6, 3.31], [6.97, 5.02, 1.39], [5.95, 0.62, 10.84], [9.08, 10.69, 10.2], [9.14, 8.22, 8.03], [4.54, 8.25, 3.47], [5.25, 0.06, 2.82], [7.83, 6.15, 9.33], [1.46, 1.54, 5.58], [8.96, 4.05, 5.36], [4.72, 10.15, 8.83]]}}, "density": {"method": "The volume that VASP's r²SCAN+rVV10 gave after the learned potential's quench.", "known_error": "It was 4% from the measured density (root mean square) in 45 oxide glasses and dense films.", "g_per_cm3": 4.49}, "thermal_conductivity": {"method": "Calculated by the harmonic theory of Allen and Feldman, in r²SCAN+rVV10 without spin, by our plane-wave PAW DFT code. That relaxed the cell's atoms again at its volume, to 0.003 eV/Å, and found its force constants by perturbation theory, at 500 eV and Γ. They were interpolated to 4×4×4 wavevectors, with the long-ranged forces of the Born charges. A mode's diffusivity sums its couplings to the others by the heat flux, and we gave that sum's delta function a Gaussian's standard deviation of 1.2 meV, which is four spacings of the lower half of the modes. The modes have Bose–Einstein statistics, and the structure is frozen at every temperature. Anharmonicity, the long free paths of sound waves, any electrons' heat and a film's interfaces are left out.", "known_error": "It usually reads low, and it failed its check on films. For about 55 bulk oxide glasses at room temperature, it gave a median 0.8 of the measured value, and 0.65 to 1.1 for eight in ten. About a quarter of those were measured as diffusivities, which we multiplied by our own heat capacities. For 19 oxide and nitride films the median was 0.8 too, but that range was 0.5 to 1.6, and it predicted the changes between one laboratory's films no better than assuming none. In–Zn and In–Ga–Zn oxides read 0.45 to 0.75, and no oxide of Hf or Zr could be checked. Other temperatures are nearly unchecked, and the cold values can be much lower still, as Si₃N₄'s was at 100 K.", "at_300_k_w_per_m_k": 0.889, "along_x_y_and_z_at_300_k_w_per_m_k": [0.83, 0.946, 0.892], "by_temperature_w_per_m_k": {"100 K": 0.406, "150 K": 0.588, "200 K": 0.722, "250 K": 0.819, "300 K": 0.889, "400 K": 0.979, "500 K": 1.03, "600 K": 1.06}}, "dielectric_response": {"method": "Perturbation theory in r²SCAN+rVV10 by our DFT code, on a shifted 2×2×2 mesh, with the ions' part from the harmonic modes at Γ. One soft mode can dominate that part in a cell.", "known_error": "These weren't themselves checked against measurements. In 356 oxide cells both constants were a median 2% above those of a method in VASP, whose static constant erred by about 25% against measured oxides. That one was 1.6 to 1.8 times too high for five of nine films with much La or Zr, and only 0.4 to 0.6 of the four highest measured constants, those of Nb₂O₅, SrTa₂O₆, LaLuO₃ and a bismuth borate.", "electronic_dielectric_constant": 3.35, "static_dielectric_constant": 15.3, "mean_born_charges_e": {"Al": 2.73, "La": 3.95, "O": -2.08}}, "run_times": ["r²SCAN+rVV10 relaxation, perturbation theory with a field and Allen–Feldman sums in our DFT code (100 atoms): 430 s on 16 vCPUs (AMD EPYC)."]}